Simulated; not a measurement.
{"formula": "ScTeCl", "space_group": "Pmmn", "property": "orbital make-up of the electronic states", "method": {"name": "r²SCAN+rVV10, with Löwdin's projections of the states", "program": "our DFT code", "known_error": "In our tests on 61 crystals, our DFT code and VASP agreed within 0.05 eV on a centre and 1 point on a share nine times in ten, but another choice of orbitals often changes a share by 10 to 60% of itself, and typically moves a centre by 0.1 eV, or by 0.3 for an early metal's d and 0.7 for a metal's p."}, "notes": ["Our DFT code projects the states on free atoms' orbitals, made orthogonal by Löwdin's method, and our own script averages over energy, so counts and shares are approximate.", "A shell's centre is the mean energy of the middle 80% of its filled states, over all its element's atoms, and its marks are the means around their 10% and 90% points. Its count includes its share of the bonds, so a formally empty shell has one too.", "Energies are from the valence-band top, and states are counted down to −17 eV. A shell may have gaps between its marks, so its centre is a mean and needn't be a level. Weight in a distant band can pull a mark far out, and the centre too.", "The shares of the highest filled and the lowest empty state are means over any states that are degenerate with them. Those within 0.3 eV can differ, since a flatter band nearby can outweigh that state.", "The rest of the states lies in shells that aren't named, such as most elements' outer s, or in no orbital, as between the atoms. Most metals' empty p shells aren't projected on, so their neighbours' counts and shares take in part of that weight.", "The d shell of Sc is wide enough to take in part of the neighbours' states, so its weight in the filled states can be too high.", "These states are calculated without spin–orbit coupling, which would split Te 5p."], "caution": "The crystal's structure or ground state is in some doubt; see the notes after the results.", "structure": {"origin_choice": 2, "cell": {"a": 3.877, "b": 5.798, "c": 7.634}, "sites": [["Sc", "2a", 0.25, 0.25, 0.1497], ["Te", "2b", 0.25, 0.75, 0.1355], ["Cl", "2b", 0.25, 0.75, 0.6402]], "relaxed_in": "r²SCAN+rVV10", "starting_structure": "a calculated one, made by putting other elements into a structure from the Materials Project or the Crystallography Open Database and relaxing it with the learned potential PET-OMat"}, "values": {"filled_shells": {"Sc 3d": {"electrons_per_atom": 1.6, "centre_eV": null, "lower_mark_eV": null, "upper_mark_eV": -1.4}, "Te 5s": {"electrons_per_atom": 1.8, "centre_eV": -11.07, "lower_mark_eV": -11.6, "upper_mark_eV": -9.9}, "Te 5p": {"electrons_per_atom": 4.6, "centre_eV": -2.54, "lower_mark_eV": -4.5, "upper_mark_eV": -1.3}, "Cl 3p": {"electrons_per_atom": 5.5, "centre_eV": -4.59, "lower_mark_eV": -5.3, "upper_mark_eV": -3.2}}, "shares_within_0.3_eV_of_the_valence_band_top_percent": {"Te 5p": 71, "Sc 3d": 22, "Cl 3p": 6, "the rest": 1}, "shares_within_0.3_eV_of_the_conduction_band_bottom_percent": {"Sc 3d": 87, "Te 5p": 5, "Cl 3p": 3, "the rest": 5}, "shares_of_the_highest_filled_state_percent": {"Te 5p": 74, "Sc 3d": 18, "Cl 3p": 7, "the rest": 1}, "shares_of_the_lowest_empty_state_percent": {"Sc 3d": 86, "Te 5p": 7, "Cl 3p": 2, "the rest": 5}}, "ground_state": {"method": "r²SCAN+rVV10", "program": "our DFT code", "energy_above_hull_meV_per_atom": 42, "magnetic_order": "none"}, "notes_on_the_results": {"notes": ["Part of Sc 3d lies far down, among the s bands, which pull its lower mark down to −8.7 eV, and can pull its centre too, which comes out at −3.38 eV, so neither is given as a value.", "The remaining notes are on the crystal's structure and ground state.", "At its size, the gap in r²SCAN+rVV10 is typically 20 to 40% too narrow, by our tests, and can be under half the real one."]}, "run_times": {"this_property": ["Our DFT code, r²SCAN+rVV10 single point with density of states (6 atoms, 160 k-points, 1,120-point k-mesh for the density of states): 19 s on 16 vCPUs (Intel Xeon)."]}}